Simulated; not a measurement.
{"formula": "ZrCo4As2", "space_group": "P4_2/mnm", "property": "relaxed structure and formation energy", "method": {"name": "r²SCAN", "program": "dft", "known_error": "On magnetic metals in our tests, it missed measured formation enthalpies by 0.08 eV per atom and volumes by 2% on average. Its competing phases and elements may have used any of our builds. Put on one zero, their energies agreed within 0.13 meV per atom in nine of ten, but about one magnetic run in fifty ended in another state."}, "notes": ["A learned potential took the relaxation's first steps, and DFT finished it. No distortion of lower symmetry was looked for, except any that an order of spins or orbitals brings, so the crystal may be unstable against one.", "The hull is built from a list of measured and predicted phases of these elements, in the same method. Most of those were relaxed by a learned potential and then loosely by DFT, which in a few left the potential's cell as it was.", "In our tests the cohesive energies of 22 transition metals missed by 0.4 eV per atom on average, and a compound carries its elements' errors in proportion.", "The states at the Fermi level are averaged over about 0.1 eV.", "The formation energy is relative to ω-Zr (lower in r²SCAN than its usual form), ferromagnetic fcc Co (lower in r²SCAN than its usual form) and black As (not its usual form).", "Our list of phases has no other structure of this formula, so none was compared.", "r²SCAN puts the magnetic metals Cr, Fe and Co too low in energy beside many of their compounds, so one that has been made can seem unstable, most of all where that element is among its competing phases. In our tests, the formation energies of CoSb, Co₂P, Zr₂Co, HfCo₂, FeGe, FeSi and Cr₃Si lay about 0.1 to 0.2 eV per atom above measured ones, but those of Pt's alloys with Cr or Fe (CrPt₃, FePt, FePt₃ and Fe₃Pt) lay about as far below.", "r²SCAN can give a metal moments that are too large, or that the real one lacks, and can choose the wrong order."], "caution": "Some of these results are doubtful; see the notes after them.", "structure": {"cell": {"a": 7.036, "c": 3.762}, "sites": [["Zr", "2a", 0, 0, 0], ["Co", "8i", 0.1495, 0.5891, 0], ["As", "4f", 0.2856, 0.2856, 0]], "relaxed_in": "r²SCAN", "before_relaxation": {"source": "a calculated one, made by putting other elements into a structure from the Materials Project or the Crystallography Open Database and relaxing it with the learned potential PET-OMat", "space_group": "P4_2/mnm", "cell": {"a": 7.067, "c": 3.704}, "sites": [["Zr", "2a", 0, 0, 0], ["Co", "8i", 0.1527, 0.5854, 0], ["As", "4f", 0.2813, 0.2813, 0]]}}, "values": {"formation_energy_eV_per_atom": -0.4, "energy_above_hull_meV_per_atom": 41, "cohesive_energy_eV_per_atom": 4.73, "band_gap_eV": 0.0, "states_at_fermi_level_per_eV_per_atom": 0.39, "unenhanced_sommerfeld_coefficient_mJ_per_K2_per_mol_of_atoms": 0.92, "density_g_per_cm3": 8.5, "volume_Å3_per_atom": 13.3, "magnetic_order": "antiferromagnetic", "kind_of_order_is_decided_in_this_method": true, "net_moment_μB_per_formula_unit": 0.0, "dimensions_of_bonding": 3, "is_polar": false, "nearest_neighbours_Å": {"Co–As": 2.34, "Zr–As": 2.84}, "neighbours": {"Zr": "6 As at 2.84 Å, 12 Co (4 at 3.08 and 8 at 3.16 Å) and 2 Zr at 3.76 Å [ZrAs₆ octahedron, angles 83 to 97°]", "Co": "3 As (1 at 2.34 and 2 at 2.38 Å), 6 Co (1 at 2.45, 4 at 2.56 and 1 at 2.60 Å) and 3 Zr (1 at 3.08 and 2 at 3.16 Å) [1 more As at 3.19 Å]", "As": "6 Co (2 at 2.34 and 4 at 2.38 Å) and 3 Zr at 2.84 Å"}, "lowest_mixture_of_other_formulas": [{"formula": "ZrCoAs", "space_group": "F-43m", "share_of_atoms": 0.429, "formation_energy_eV_per_atom": -0.89, "structure_is_by_analogy": true}, {"formula": "Co", "share_of_atoms": 0.357}, {"formula": "CoAs2", "space_group": "P2_1/c", "share_of_atoms": 0.214, "formation_energy_eV_per_atom": -0.277, "structure_is_from": "the Materials Project"}], "energy_above_that_mixture_meV_per_atom": 41}, "notes_on_the_results": {"notes": ["Through its 6 As, Zr shares edges with 2 Zr and 12 Co, and corners with 8 Zr (Zr–As–Zr 139°) and 12 Co. Through its 3 As, Co shares edges with 3 Zr and 1 Co, and corners with 3 Zr and 13 Co (Co–As–Co 66 to 148°).", "The relaxed crystal is itself among the listed phases, one built by analogy with a form of ZrNi₄As₂.", "In its magnetic order, a distortion strains the crystal by up to 0.8% and shifts atoms by up to 0.02 Å, which is averaged out in the structure that is given."]}, "run_times": {"relaxation_and_ground_state": ["The learned potential PET-OMat, first guess at the structure, which DFT may not use (14 atoms): 9 s on 4 vCPUs (AMD EPYC).", "r²SCAN single point, 23 runs: from 9 s (14 atoms, 48 k-points, spin-polarised) to 4.5 min (28 atoms, 160 k-points, spin-polarised, light settings) on 4 vCPUs, summing to 41 min.", "r²SCAN single point, 2 runs (28 atoms, spin-polarised, light settings): 21 s (112 k-points) and 27 s (160 k-points) on 16 vCPUs (AMD EPYC).", "r²SCAN single point (56 atoms, 4×4×4 k-mesh, spin-polarised, light settings): 7 s on one H100 GPU.", "r²SCAN relaxation (14 atoms, 216 k-points, spin-polarised, 5 steps): 2.1 min on 4 vCPUs (Intel Xeon Platinum 8488C).", "r²SCAN relaxation, 2 runs (28 atoms, 108 k-points, spin-polarised): 6 s (5 steps) and 7 s (6 steps) on one H100 GPU.", "r²SCAN single point with band energies (28 atoms, 252 k-points, bands at 138 k-points, spin-polarised): 2.4 min on 16 vCPUs (AMD EPYC).", "Together these used 3.7 vCPU-hours and 21 s of an H100."]}}